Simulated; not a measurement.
{"formula": "Pa3Sb4", "space_group": "I-43d", "property": "magnetic ground state among collinear orders", "method": {"name": "r²SCAN+rVV10", "program": "dft", "known_error": "On compounds of Ce, Yb and the actinides in our tests, it told rightly whether a magnet has a net moment or is an antiferromagnet in 29 of 41, and gave moments to 30 of 43 that have no magnetic order."}, "notes": ["The moments are spins alone, and a site's is that within a sphere whose radius is about 0.4 of its atom's shortest bond.", "The values with spin–orbit coupling rest on a further run, with no atom moved and the spins started along c. All the others leave it out.", "The polarisation is averaged over about 0.1 eV.", "Few compounds of Pa have been made, so a missing competing phase is likelier than usual.", "A partly filled 5f shell has several states in r²SCAN, and a calculation can end in one that is up to 0.1 eV per atom above the lowest, with another gap and another ranking of the magnetic orders. In our tests, r²SCAN's volumes for metals with moments on uranium, plutonium or americium ran from 6% too small to 15% too large.", "r²SCAN+rVV10 can give a metal moments that are too large, or that the real one lacks, and can choose the wrong order."], "caution": "Some of these results are doubtful; see the notes after them.", "values": {"magnetic_order": "ferromagnetic", "kind_of_order_is_decided_in_this_method": true, "net_moment_μB_per_formula_unit": 2.98, "magnetisation_T": 0.18, "site_moments_μB": {"Pa": 0.85, "Sb": -0.06}, "with_spin_orbit": {"sizes_of_spin_moments_μB": {"Pa": 0.73}, "net_spin_moment_μB_per_formula_unit": 2.68}, "without_it_on_the_same_k_points": {"sizes_of_spin_moments_μB": {"Pa": 0.85}, "net_spin_moment_μB_per_formula_unit": 2.97}, "list_of_orders": [{"order": "parallel spins", "energy_meV_per_magnetic_atom": 0}, {"order": "spins opposed in half of the Pa–Pa pairs at 4.28 Å and half at 5.12 Å", "energy_meV_per_magnetic_atom": 13.7}, {"order": "spins opposed in half of the Pa–Pa pairs at 4.28 Å and all at 5.12 Å", "energy_meV_per_magnetic_atom": 22}, {"order": "spins opposed in 2/3 of the Pa–Pa pairs at 4.28 Å and half at 5.12 Å", "energy_meV_per_magnetic_atom": 24}]}, "structure": {"cell": {"a": 9.157}, "sites": [["Pa", "12a", 0.375, 0, 0.25], ["Sb", "16c", 0.0793, 0.0793, 0.0793]], "relaxed_in": "r²SCAN+rVV10", "starting_structure": "a calculated one from the Materials Project"}, "ground_state": {"method": "r²SCAN+rVV10", "program": "dft", "energy_above_hull_meV_per_atom": 0}, "notes_on_the_results": {"notes": ["By their coarse meshes of k-points, the list's energies can be several meV off.", "The moments on protactinium are the spins alone, without the orbital moment, which opposes the spin and is usually as large or larger. The real moments on protactinium, and their order, may be quite different, and in many such metals they vanish.", "This is the lowest state found from six collinear starts. The list's distances and energies, per Pa, are from rougher runs with fewer k-points, on the structure relaxed from parallel spins. With the two compared states relaxed and with the full k-points, the best other state lies 5.7 meV per Pa higher. The list leaves out the state without moments, which lies at +75.", "It isn't a half-metal: the minority spin has a gap of 0.35 eV, but the Fermi level lies 0.11 eV above it. DFT can miss strong correlation in the 5f bands of protactinium, so the real states at the Fermi level may be quite different.", "Spin–orbit coupling takes the ground state's density of states at the Fermi level from 1.41 to 1.78 per eV per atom. So large a change may come from a sharp peak, and is then unreliable."]}}